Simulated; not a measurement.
{"series": "S on C's site in 4H-SiC, at each charge, as a scatterer of heat", "what_changes": "the charge", "about": "These values are gathered from the members' own records, and the series may have further members that aren't given here. A pair of members is compared in the methods that have both. The methods disagree on it if two put it in opposite orders, each by more than any stated margin, and it's otherwise too close to tell if one is within that margin. Signs are counted likewise. A percentage is null where the mean size is within the margin. Agreement between methods doesn't show that they're right.", "quantities": [{"quantity": "the thermal resistivity that 1e20 defects per cm³ add at 300 K, in m K/kW", "methods_and_checks": ["Each value is from VASP's force constants in that method, our T-matrix for one defect, and phono3py's Boltzmann equation, with our own sum over the three lowest branches. HSE06 and PBEsol take part of their force constants from r²SCAN, so the three aren't independent. Scattering by free carriers is left out, and for dopants that give them the measured added resistivity is typically four times r²SCAN's. For other impurities r²SCAN's is typically off by a factor of 1.6, either way. Both missed our pass mark of 1.5. Defects nearly always lower the conductivity, so the tally of signs says little here."], "members": [{"member": "a charge of +2", "note": "It's at 2b (0.3333, 0.6667, 0.4381).", "r²SCAN": 1.29, "HSE06": 1.29, "PBEsol": 1.42}, {"member": "a charge of 0", "note": "It's at 2b (0.3333, 0.6667, 0.4381).", "r²SCAN": 1.9, "HSE06": 1.89, "PBEsol": 2.38}], "agreement": {"all methods": {"on_each_member's_sign": {"agree": 2, "disagree": 0}, "on_each_pair's_order": {"agree": 1, "disagree": 0}}, "HSE06 against r²SCAN": {"on_each_member's_sign": {"agree": 2, "disagree": 0}, "on_each_pair's_order": {"agree": 1, "disagree": 0}, "mean_difference": -0.005, "mean_absolute_difference_as_percent_of_the_mean_size": 0.3, "mean_absolute_difference_in_changes_between_members_as_percent_of_their_mean_size": 1.6}, "PBEsol against r²SCAN": {"on_each_member's_sign": {"agree": 2, "disagree": 0}, "on_each_pair's_order": {"agree": 1, "disagree": 0}, "mean_difference": 0.305, "mean_absolute_difference_as_percent_of_the_mean_size": 19.1, "mean_absolute_difference_in_changes_between_members_as_percent_of_their_mean_size": 57.4}}}, {"quantity": "the fall in the conductivity, as a mean over directions, at 300 K with 1e20 defects per cm³, in per cent", "methods_and_checks": ["Each value is from VASP's force constants in that method, our T-matrix for one defect, and phono3py's Boltzmann equation, with our own sum over the three lowest branches. HSE06 and PBEsol take part of their force constants from r²SCAN, so the three aren't independent. Scattering by free carriers is left out, and for dopants that give them the measured added resistivity is typically four times r²SCAN's. For other impurities r²SCAN's is typically off by a factor of 1.6, either way. Both missed our pass mark of 1.5. Defects nearly always lower the conductivity, so the tally of signs says little here."], "members": [{"member": "a charge of +2", "note": "It's at 2b (0.3333, 0.6667, 0.4381).", "r²SCAN": 34.7, "HSE06": 36.9, "PBEsol": 37.0}, {"member": "a charge of 0", "note": "It's at 2b (0.3333, 0.6667, 0.4381).", "r²SCAN": 43.9, "HSE06": 46.2, "PBEsol": 49.7}], "agreement": {"margin": 1.0, "all methods": {"on_each_member's_sign": {"agree": 2, "disagree": 0}, "on_each_pair's_order": {"agree": 1, "disagree": 0}}, "HSE06 against r²SCAN": {"on_each_member's_sign": {"agree": 2, "disagree": 0}, "on_each_pair's_order": {"agree": 1, "disagree": 0}, "mean_difference": 2.25, "mean_absolute_difference_as_percent_of_the_mean_size": 5.7, "mean_absolute_difference_in_changes_between_members_as_percent_of_their_mean_size": 1.1}, "PBEsol against r²SCAN": {"on_each_member's_sign": {"agree": 2, "disagree": 0}, "on_each_pair's_order": {"agree": 1, "disagree": 0}, "mean_difference": 4.05, "mean_absolute_difference_as_percent_of_the_mean_size": 10.3, "mean_absolute_difference_in_changes_between_members_as_percent_of_their_mean_size": 38.0}}}, {"quantity": "the guest's mean stiffness against being moved alone, as a change in per cent from that of the atom that it replaces", "methods_and_checks": ["Each value is from VASP's force constants in that method, our T-matrix for one defect, and phono3py's Boltzmann equation, with our own sum over the three lowest branches. HSE06 and PBEsol take part of their force constants from r²SCAN, so the three aren't independent. Scattering by free carriers is left out, and for dopants that give them the measured added resistivity is typically four times r²SCAN's. For other impurities r²SCAN's is typically off by a factor of 1.6, either way. Both missed our pass mark of 1.5."], "members": [{"member": "a charge of +2", "note": "It's at 2b (0.3333, 0.6667, 0.4381).", "r²SCAN": -22.0, "HSE06": -23.0, "PBEsol": -24.0}, {"member": "a charge of 0", "note": "It's at 2b (0.3333, 0.6667, 0.4381).", "r²SCAN": -28.0, "HSE06": -29.0, "PBEsol": -31.0}], "agreement": {"margin": 2.0, "all methods": {"on_each_member's_sign": {"agree": 2, "disagree": 0}, "on_each_pair's_order": {"agree": 1, "disagree": 0}}, "HSE06 against r²SCAN": {"on_each_member's_sign": {"agree": 2, "disagree": 0}, "on_each_pair's_order": {"agree": 1, "disagree": 0}, "mean_difference": -1.0, "mean_absolute_difference_as_percent_of_the_mean_size": 4.0, "mean_absolute_difference_in_changes_between_members_as_percent_of_their_mean_size": 0.0}, "PBEsol against r²SCAN": {"on_each_member's_sign": {"agree": 2, "disagree": 0}, "on_each_pair's_order": {"agree": 1, "disagree": 0}, "mean_difference": -2.5, "mean_absolute_difference_as_percent_of_the_mean_size": 10.0, "mean_absolute_difference_in_changes_between_members_as_percent_of_their_mean_size": 16.7}}}]}